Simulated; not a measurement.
{"formula": "Ta2NbB2", "space_group": "P4/mbm", "property": "Bader charges", "method": {"name": "r²SCAN, with Bader's analysis of the density", "program": "our DFT code", "known_error": "In our tests on over 100 crystals, our DFT code's and VASP's mean charges of an element differed by 0.01 e in the median, and by about 0.3 e at most, in perchlorates, where our DFT code's match a calculation with all the electrons."}, "notes": ["A Bader charge is not an oxidation state: in a salt it's usually smaller, and in an alloy it also counts how the atoms share the space.", "Our own script averages the atoms' charges, and gives any maximum of the density on a bond between two like atoms of a non-metal or metalloid to those atoms.", "Electrons between the atoms, as in an electride, count as an atom's unless the density has a maximum there.", "The values leave out spin–orbit coupling."], "structure": {"cell": {"a": 6.195, "c": 3.279}, "sites": [["Ta", "4g", 0.178, 0.678, 0], ["Nb", "2b", 0, 0, 0.5], ["B", "4h", 0.3932, 0.8932, 0.5]], "relaxed_in": "r²SCAN", "starting_structure": "a calculated one from the Open Quantum Materials Database"}, "values": {"mean_charges_e": {"Ta": 1.07, "Nb": 0.58, "B": -1.36}, "mean_basin_volumes_Å3": {"Ta": 13.5, "Nb": 14.0, "B": 11.0}}, "ground_state": {"method": "r²SCAN", "program": "our DFT code", "energy_above_hull_meV_per_atom": 4, "magnetic_order": "none"}, "run_times": {"this_property": ["Our DFT code, r²SCAN single point with Bader charges (10 atoms, 704 k-points): 31 s on 4 vCPUs (AMD EPYC)."]}}